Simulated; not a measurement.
{"material": "amorphous Si₆₅Al₂₁Y₁₄ oxynitride with 23% N", "family": "silicate glasses and oxynitrides", "design": {"base": "Si", "second": "Al", "second_percent": 21, "third": "Y", "third_percent": 14, "fourth": null, "fourth_percent": 0, "nitrogen": 23}, "nominal_atomic_percent": {"Al": 7.96, "N": 14.28, "O": 47.8, "Si": 24.65, "Y": 5.31}, "method": "One cell of this glass, which learned potentials quenched from the melt and DFT then relaxed. One cell's values scatter about the glass's. Springs kept the hot anions from pairing. So fast a quench leaves more disorder than a real glass has, and the composition may really crystallise or unmix. VASP then calculated the cells in r²SCAN+rVV10 at one k-point, without spin. A cell counts as relaxed if no force is over 0.15 eV/Å. A learned potential proposes how the ions follow a strain or a field, and directions in which it slides are pinned. That can leave one cell's modulus a fifth too high. The moduli are Voigt's averages, an upper bound. Neighbours are counted within 1.32 times the cation's usual distance to its three nearest anions, and their means are over the cations. The mean bond length averages each kind of bond's median. The formation energy is from the elements' crystals and molecules, whose runs had their own cutoff and k-meshes, with no correction. The electrons' responses are plain r²SCAN's. The spectrum is of independent electrons on a finer mesh, with the empty bands raised by HSE06's shift. Tauc's line is fitted where α is 30,000 to 200,000 per cm, and no gap is given where it ends well below the cells' lowest transitions. The index is at 633 nm, from ε∞ in a finite field, with that spectrum's dispersion.", "check_against_measurements": {"summary": "Against measurements on dense films and bulk glasses of oxides and oxynitrides, this method's mean error, and its root-mean-square error in a change, were: density 1% low and 5% (45 cases); Young's modulus 18% low and 21% (29 cases); index 1% high and 3% (34 cases); dielectric constant κ 3% low and 37% (76 cases); Tauc gap 13% low and 23% (31 cases, and 1 with no value). Over amorphous materials of all sorts, they were 1% high and 2% for 50 bond lengths, and 1% high and 13% for 53 coordination numbers. No formation energy or thermal conductivity was compared.", "properties": {"density": {"bar": "met", "least_change_taken_as_resolved": "12%"}, "Young's modulus": {"bar": "missed, with an error in a change of 21% (23% among films), against a bar of 11% and 64% for predicting no change", "least_change_taken_as_resolved": "26%"}, "refractive index": {"bar": "missed, with an error in a change of 4.1% among films, against a bar of 3.5% and 19% for predicting no change", "least_change_taken_as_resolved": "7%"}, "dielectric constant κ": {"bar": "missed, with an error in a change of 37% (45% among films), against a bar of 15% and 90% for predicting no change", "least_change_taken_as_resolved": "45%"}, "Tauc gap": {"bar": "missed, with an error in a change of 23%, against a bar of 9% and 39% for predicting no change", "least_change_taken_as_resolved": "26%"}, "mean bond length": {"bar": "missed, with an error in a change of 2.7% among films, against a bar of 2% and 22% for predicting no change", "least_change_taken_as_resolved": "4%"}, "mean coordination number": {"bar": "missed, with an error in a change of 13% (15% among films), against a bar of 10% and 69% for predicting no change", "least_change_taken_as_resolved": "17%"}}}, "atoms_in_the_cell": {"Al": 8, "N": 14, "O": 48, "Si": 24, "Y": 6}, "density_g_per_cm3": 3.275, "youngs_modulus_gpa": 111.751, "mean_coordination": 4.526, "mean_bond_length_angstrom": 1.861, "formation_energy_ev_per_atom": -2.678, "static_dielectric_constant": 8.614, "refractive_index": 1.754, "tauc_gap_ev": 5.399, "bulk_modulus_gpa": 90.931, "shear_modulus_gpa": 43.141, "electronic_dielectric_constant": 3.018, "hse06_gap_between_levels_at_gamma_ev": 5.082, "failures": [], "structure_from_the_learned_potential": {"cubic_cell_side_angstrom": 10.66, "positions_angstrom": {"Al": [[7.961, 7.094, 10.477], [6.766, 4.579, 0.171], [5.947, 5.605, 6.385], [8.614, 3.659, 5.931], [4.923, 9.709, 2.032], [8.878, 9.563, 4.77], [7.398, 1.523, 3.302], [10.316, 6.081, 6.997]], "N": [[0.856, 1.806, 7.898], [4.099, 5.744, 7.067], [8.404, 7.872, 3.975], [8.204, 1.448, 1.593], [6.389, 4.083, 1.937], [8.537, 5.238, 3.093], [10.349, 0.512, 5.632], [3.24, 1.899, 9.544], [1.408, 6.32, 6.357], [6.086, 1.832, 7.939], [5.794, 9.808, 8.058], [7.913, 8.078, 8.926], [5.79, 1.019, 10.555], [6.169, 6.762, 2.577]], "O": [[0.121, 9.102, 0.154], [1.66, 10.398, 9.345], [9.917, 3.415, 1.177], [6.341, 5.17, 4.734], [2.495, 7.696, 8.66], [3.73, 10.647, 0.979], [4.093, 9.461, 3.527], [2.081, 4.303, 8.081], [0.146, 6.727, 4.025], [4.568, 8.225, 0.996], [10.403, 3.338, 5.784], [7.663, 2.991, 9.949], [1.877, 8.535, 4.829], [7.092, 4.269, 7.163], [10.455, 1.148, 0.064], [1.948, 0.352, 4.136], [4.112, 5.566, 0.827], [5.039, 7.517, 8.896], [1.814, 9.23, 2.241], [10.139, 7.856, 7.217], [8.449, 5.329, 0.26], [8.414, 7.87, 1.313], [5.183, 0.171, 5.672], [6.459, 7.236, 6.807], [6.352, 6.408, 0.027], [3.844, 8.552, 6.707], [9.903, 5.162, 8.352], [8.295, 9.5, 6.536], [7.764, 0.088, 4.208], [6.613, 9.432, 2.269], [7.74, 2.637, 4.713], [4.229, 3.85, 3.477], [10.639, 1.529, 2.857], [1.823, 4.47, 2.643], [8.844, 2.243, 7.235], [3.071, 0.148, 7.351], [4.111, 2.741, 1.106], [2.57, 4.074, 5.381], [7.854, 0.404, 9.564], [10.009, 9.987, 8.498], [5.746, 4.242, 9.379], [9.095, 5.618, 5.709], [10.55, 5.834, 1.541], [10.257, 9.725, 3.595], [1.579, 4.493, 0.036], [1.899, 6.956, 1.21], [2.875, 6.241, 4.047], [5.676, 1.637, 2.899]], "Si": [[7.433, 1.464, 0.11], [0.078, 10.403, 9.898], [4.517, 10.089, 6.862], [4.146, 1.358, 0.196], [6.758, 5.248, 3.176], [6.275, 0.51, 8.959], [6.371, 8.135, 8.15], [1.608, 6.909, 4.796], [2.543, 5.029, 6.721], [1.501, 5.417, 1.342], [5.166, 6.722, 1.156], [2.259, 1.112, 8.463], [10.398, 1.909, 6.604], [9.839, 1.799, 1.495], [9.283, 4.86, 1.607], [2.878, 4.593, 3.872], [2.533, 9.588, 3.625], [8.999, 8.854, 7.855], [7.329, 8.044, 2.611], [6.707, 3.265, 8.448], [9.16, 6.367, 4.249], [0.317, 0.478, 4.08], [3.849, 7.28, 7.814], [5.104, 3.046, 2.384]], "Y": [[1.461, 9.016, 7.13], [2.569, 8.712, 0.164], [10.57, 8.135, 2.079], [7.197, 0.892, 6.166], [0.179, 3.578, 9.224], [3.554, 4.218, 9.761]]}}, "structure_relaxed_by_dft": {"cubic_cell_side_angstrom": 10.658, "positions_angstrom": {"Al": [[7.978, 7.095, 10.475], [6.775, 4.583, 0.165], [5.946, 5.607, 6.387], [8.611, 3.658, 5.92], [4.918, 9.701, 2.036], [8.882, 9.561, 4.775], [7.394, 1.524, 3.292], [10.305, 6.083, 6.999]], "N": [[0.838, 1.801, 7.921], [4.095, 5.74, 7.07], [8.4, 7.876, 3.982], [8.209, 1.44, 1.592], [6.389, 4.087, 1.932], [8.534, 5.245, 3.091], [10.379, 0.488, 5.652], [3.237, 1.903, 9.545], [1.405, 6.307, 6.359], [6.08, 1.839, 7.932], [5.776, 9.81, 8.061], [7.904, 8.093, 8.927], [5.787, 1.032, 10.55], [6.172, 6.767, 2.569]], "O": [[0.126, 9.076, 0.141], [1.667, 10.394, 9.35], [9.921, 3.411, 1.176], [6.338, 5.183, 4.735], [2.474, 7.696, 8.655], [3.734, 10.646, 0.983], [4.092, 9.437, 3.531], [2.078, 4.298, 8.086], [0.144, 6.725, 4.026], [4.575, 8.231, 0.991], [10.394, 3.323, 5.779], [7.677, 2.994, 9.945], [1.867, 8.533, 4.83], [7.102, 4.272, 7.149], [10.461, 1.127, 0.083], [1.962, 0.354, 4.128], [4.115, 5.571, 0.814], [5.02, 7.524, 8.903], [1.815, 9.229, 2.235], [10.125, 7.858, 7.195], [8.458, 5.328, 0.26], [8.416, 7.874, 1.316], [5.168, 0.16, 5.658], [6.454, 7.231, 6.82], [6.365, 6.412, 0.02], [3.828, 8.548, 6.709], [9.887, 5.177, 8.365], [8.284, 9.519, 6.536], [7.784, 0.1, 4.201], [6.608, 9.443, 2.265], [7.731, 2.651, 4.692], [4.239, 3.856, 3.479], [10.645, 1.53, 2.866], [1.826, 4.46, 2.649], [8.829, 2.229, 7.219], [3.063, 0.151, 7.349], [4.109, 2.75, 1.103], [2.574, 4.061, 5.387], [7.853, 0.408, 9.553], [10.02, 9.975, 8.49], [5.76, 4.248, 9.372], [9.094, 5.611, 5.708], [10.558, 5.829, 1.546], [10.261, 9.724, 3.598], [1.587, 4.492, 0.038], [1.909, 6.955, 1.225], [2.878, 6.238, 4.052], [5.676, 1.634, 2.887]], "Si": [[7.434, 1.464, 0.108], [0.085, 10.388, 9.896], [4.505, 10.081, 6.857], [4.141, 1.362, 0.2], [6.753, 5.255, 3.175], [6.267, 0.519, 8.955], [6.36, 8.136, 8.159], [1.604, 6.903, 4.8], [2.542, 5.023, 6.725], [1.51, 5.413, 1.349], [5.173, 6.725, 1.147], [2.253, 1.116, 8.466], [10.394, 1.896, 6.616], [9.844, 1.796, 1.503], [9.286, 4.861, 1.612], [2.883, 4.587, 3.878], [2.531, 9.579, 3.625], [8.988, 8.856, 7.846], [7.33, 8.056, 2.614], [6.716, 3.267, 8.437], [9.153, 6.37, 4.249], [0.328, 0.475, 4.092], [3.833, 7.273, 7.816], [5.105, 3.051, 2.38]], "Y": [[1.442, 9.037, 7.127], [2.578, 8.702, 0.162], [10.576, 8.131, 2.08], [7.164, 0.907, 6.142], [0.177, 3.589, 9.235], [3.562, 4.216, 9.758]]}}, "run_times": ["melt and quench on the learned potential PET-MAD-S 1.6 (with VASP's single points, to correct its pressure), 6 runs (100 to 103 atoms): 5,510 to 7,146 s each on 4 vCPUs (AMD EPYC).", "r²SCAN+rVV10 relaxation in VASP, 6 runs (100 to 103 atoms): 310 to 717 s each on 16 vCPUs (AMD EPYC, Intel Xeon).", "r²SCAN response to a field in VASP, 4 runs (100 to 103 atoms): 975 to 1,719 s each on 16 vCPUs (AMD EPYC, Intel Xeon).", "r²SCAN+rVV10 force constants in VASP, 4 runs (100 to 103 atoms): 503 to 834 s each on 16 vCPUs (AMD EPYC, Intel Xeon).", "r²SCAN+rVV10 elastic constants in VASP, 6 runs (100 to 103 atoms): 773 to 2,689 s each on 16 vCPUs (AMD EPYC).", "HSE06 levels in VASP, 4 runs (100 to 103 atoms): 118 to 214 s each on 16 vCPUs (AMD EPYC, Intel Xeon).", "r²SCAN optical spectrum in VASP, 4 runs (100 to 103 atoms): 521 to 819 s each on 16 vCPUs (AMD EPYC)."]}